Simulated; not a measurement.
{"formula": "Cs2AgBr7", "space_group": "I4/mmm", "property": "effective masses", "method": {"name": "r²SCAN+rVV10 without spin–orbit coupling or phonons, as the bare bands' conductivity masses, averaged over each edge's carriers at 300 K", "program": "The DFT code and BoltzTraP2 26.3.1", "known_error": "In our tests against HSE06 with spin–orbit coupling, r²SCAN's mean masses were 8% off for the electrons of 12 semiconductors and 13% off for the holes of nine, which were mostly too light."}, "notes": ["A carrier's mass is the harmonic mean over directions.", "The distance to the next band is the least at one k-point, among the states within 0.1 eV of the edge.", "Coordinates of k are in the reciprocal axes of the conventional cell.", "The remaining notes are on the crystal's structure and ground state.", "r²SCAN+rVV10 puts Cu's and Ag's filled d levels too high, so such a compound's gap is typically 1 to 2 eV too narrow, and can close."], "values": {"electron_mass_mₑ": 0.21, "electron_masses_by_direction_mₑ": {"in the ab plane": 0.14, "along c": 7.7}, "electron_density_of_states_mass_mₑ": 1.9, "effective_density_of_conduction_states_at_300_K_per_cm3": 6.6e+19, "conduction_bottom_at": "Γ", "distance_to_the_next_conduction_band_eV": 0.0, "hole_mass_mₑ": 0.11, "hole_masses_by_direction_mₑ": {"in the ab plane": 0.08, "along c": 0.59}, "hole_density_of_states_mass_mₑ": 0.22, "effective_density_of_valence_states_at_300_K_per_cm3": 2.6e+18, "valence_top_at": "near k = (0, 0, 0.48)", "distance_to_the_next_valence_band_eV": 0.83}, "structure": {"cell": {"a": 7.649, "c": 11.749}, "sites": [["Cs", "4d", 0, 0.5, 0.25], ["Ag", "2a", 0, 0, 0], ["Br", "2b", 0, 0, 0.5], ["Br", "4e", 0, 0, 0.2143], ["Br", "8h", 0.2556, 0.2556, 0]], "relaxed_in": "r²SCAN+rVV10", "starting_structure": "a calculated one from the Alexandria database"}, "ground_state": {"method": "r²SCAN+rVV10", "program": "dft", "energy_above_hull_meV_per_atom": 60, "magnetic_order": "none"}, "notes_on_the_results": {"notes": ["Two bands meet at the conduction bottom, to within 5 meV."]}, "run_times": {"this_property": ["r²SCAN+rVV10 single point with band energies, 2 runs (10 atoms, 75 k-points): 9 s (bands at 2 k-points) and 23 s (bands at 22 k-points) on 4 vCPUs (Intel Xeon).", "r²SCAN+rVV10 single point with band energies, 5 runs (10 atoms, 75 k-points): from 10 s (bands at 250 k-points) to 17 s (bands at 116 k-points) on 16 vCPUs, summing to 68 s.", "BoltzTraP2, band interpolation and Boltzmann transport (10 atoms, 3 bands, 608 irreducible k-points): 7 s on 4 vCPUs (Intel Xeon).", "Together these used 21 vCPU-minutes."]}}